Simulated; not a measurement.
{"formula": "Rb3NpF6", "space_group": "P2_1/c", "property": "magnetic ordering temperature, exchange couplings and magnons", "method": {"name": "r²SCAN+U (U = 1 eV on Np) fit to collinear orders' energies, with a classical Monte Carlo", "program": "The DFT code and UppASD 6.0.2", "known_error": "Our tests had too few crystals with such spins to give its error."}, "notes": ["These values belong to the calculated collinear order, which may well not be the real one, and another order would have others.", "The couplings are from the energies of collinear orders, with the relaxed crystal held. 13 runs were made, in cells of up to 40 atoms. The k-meshes have 12 to 24 points.", "The remaining notes are on the crystal's structure and ground state.", "The ground state's moments on neptunium are the spins alone, without the orbital moments that spin–orbit coupling brings. The real moments on neptunium, and their order, may be quite different, or they may vanish.", "With spin–orbit coupling a gap in r²SCAN+U is usually too narrow, so it needn't be nearer the real one than the gap without.", "r²SCAN+U can choose the wrong magnetic order, or give one to a crystal that really has none."], "caution": "The crystal's structure or ground state is in some doubt; see the notes after the results.", "structure": {"cell": {"a": 6.686, "b": 6.952, "c": 11.395, "beta": 123.43}, "sites": [["Rb", "2a", 0, 0, 0], ["Rb", "4e", 0.2165, 0.0544, 0.7418], ["Np", "2d", 0.5, 0, 0.5], ["F", "4e", 0.1699, 0.1813, 0.4452], ["F", "4e", 0.2396, 0.7388, 0.4174], ["F", "4e", 0.3974, 0.0656, 0.2737]], "relaxed_in": "r²SCAN+U (U = 1 eV on Np)", "starting_structure": "a calculated one from the Alexandria database"}, "values": {"curie_temperature_K": null}, "ground_state": {"method": "r²SCAN+U", "program": "dft", "energy_above_hull_meV_per_atom": 49, "magnetic_order": "ferromagnetic", "kind_of_order_is_decided_in_this_method": false}, "notes_on_the_results": {"notes": ["Because of the f moments of Np, none of the figures below is given as a value.", "They are fitted to E = −Σ J e·e over pairs of unit vectors, so a positive J favours parallel spins. There are 4 couplings, out to 7.0 Å, which take in those of longer bonds. Of the couplings, 1 is too small to tell from none, and taken as none. The fit misses the energies by 0.00 meV per spin, where those energies span 0.03 meV per spin. The spins are Np 4.0 μB, by the orders' net moments. Spin–orbit coupling is left out, and the functional describes the f moments of Np badly, so what follows may be far from the truth.", "No coupling reaches 0.01 meV, so its spins are as good as free, and there are no values.", "The remaining notes are on the crystal's structure and ground state.", "The magnetic order is undecided, since the lowest states are too close to rank with confidence.", "The gap depends on the order: in r²SCAN+U and on the same k-points, another state, with opposed spins and no net moment, has a gap that is 0.05 eV wider."]}, "run_times": {"this_property": ["r²SCAN+U single point, 12 runs (spin-polarised): from 30 s (20 atoms, 24 k-points) to 90 s (40 atoms, 18 k-points) on 16 vCPUs, summing to 13 min.", "r²SCAN+U single point (20 atoms, 24 k-points, spin-polarised): 1.7 min on 4 vCPUs (Intel Xeon).", "Together these used 3.6 vCPU-hours."]}}